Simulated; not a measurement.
{"formula": "BaSrSi4O4N4", "space_group": "P1", "property": "relaxed structure and formation energy", "method": {"name": "r²SCAN", "program": "dft", "known_error": "On compounds other than oxides and halides in our tests, it missed measured formation enthalpies by 0.06 eV per atom and volumes by 1.6% on average. Its competing phases and elements may have used any of our builds. Put on one zero, their energies agreed within 0.13 meV per atom in nine of ten, but about one magnetic run in fifty ended in another state."}, "notes": ["The hull is built from a list of measured and predicted phases of these elements, in the same method. Most of those were relaxed by a learned potential and then loosely by DFT, which in a few left the potential's cell as it was.", "A label such as Ba1 counts that element's sites, in the structure's order.", "The gap in r²SCAN is typically 20 to 30% too narrow, by our tests."], "caution": "Some of these results are doubtful; see the notes after them.", "values": {"formation_energy_eV_per_atom": -2.289, "energy_above_hull_meV_per_atom": 2, "cohesive_energy_eV_per_atom": 6.08, "band_gap_eV": 4.91, "gap_is_direct": true, "least_direct_gap_eV": 4.91, "density_g_per_cm3": 4.05, "volume_Å3_per_atom": 13.39, "magnetic_order": "none", "dimensions_of_bonding": 3, "is_polar": true, "nearest_neighbours_Å": {"Si–O": 1.61, "Si–N": 1.73, "Sr–O": 2.51, "Ba–O": 2.59}, "neighbours": {"Ba1 and Ba2": "6 O at 2.59 to 3.05 Å and 1 N at 3.02 to 3.03 Å [1 more O at 3.31 to 3.36 Å]", "Sr1": "7 O (4 at 2.52 to 2.57 and 3 at 2.92 to 3.11 Å) and 1 N at 2.96 Å", "Sr2": "7 O at 2.51 to 3.16 Å and 1 N at 2.97 Å", "Si1, Si2, Si3, Si4, Si5, Si6, Si7 and Si8": "1 O at 1.61 to 1.62 Å and 3 N at 1.73 to 1.77 Å [SiON₃ tetrahedron, angles 104 to 114°]", "O1 and O8": "1 Si at 1.61 Å, 1 Sr at 2.53 to 2.54 Å and 2 Ba at 2.67 to 2.73 Å", "O2": "1 Si at 1.61 Å, 2 Ba at 2.59 and 2.86 Å and 2 Sr at 3.02 and 3.16 Å", "O3 and O6": "1 Si at 1.62 Å, 2 Sr (1 at 2.52 to 2.55 and 1 at 2.89 to 3.11 Å) and 1 Ba at 2.83 to 2.99 Å", "O4 and O5": "1 Si at 1.61 Å, 2 Sr at 2.51 to 2.59 Å and 1 Ba at 2.78 Å", "O7": "1 Si at 1.61 Å, 2 Ba at 2.61 and 3.05 Å and 2 Sr at 2.92 and 2.96 Å", "N1, N2, N5 and N6": "3 Si at 1.73 to 1.74 Å", "N3 and N8": "3 Si at 1.74 to 1.77 Å and 1 Ba at 3.02 to 3.03 Å", "N4 and N7": "3 Si at 1.73 to 1.75 Å and 1 Sr at 2.96 to 2.97 Å"}, "shortest_distances_of_other_pairs_Å": {"Si–Si": 2.87, "Sr–Si": 3.34, "Ba–Si": 3.46, "Sr–Sr": 3.59, "Ba–Sr": 3.62, "Ba–Ba": 3.66}, "lowest_mixture_of_other_formulas": [{"formula": "BaSi6ON8", "space_group": "Imm2", "share_of_atoms": 0.49, "formation_energy_eV_per_atom": -1.545, "structure_is_from": "the Materials Project"}, {"formula": "Ba3Si6O9N4", "space_group": "P3", "share_of_atoms": 0.225, "formation_energy_eV_per_atom": -2.638, "structure_is_from": "the Materials Project"}, {"formula": "Sr2SiO4", "space_group": "P2_1/c", "share_of_atoms": 0.214, "formation_energy_eV_per_atom": -3.296, "structure_is_from": "the Materials Project"}, {"formula": "BaSrSiO4", "space_group": "P2_12_12_1", "share_of_atoms": 0.071, "formation_energy_eV_per_atom": -3.295, "structure_is_by_analogy": true}], "energy_above_that_mixture_meV_per_atom": 2}, "structure": {"cell": {"a": 7.283, "b": 7.281, "c": 7.294, "alpha": 80.98, "beta": 81.03, "gamma": 82.16}, "sites": [["Ba", "1a", 0, 0, 0], ["Ba", "1a", 0.0081, 0.526, 0.8889], ["Sr", "1a", 0.4782, 0.4914, 1.0126], ["Sr", "1a", 0.5345, 1.0339, 0.8734], ["Si", "1a", 0.0693, 0.6303, 0.3527], ["Si", "1a", 0.1617, 0.2331, 0.3441], ["Si", "1a", 0.2897, 0.8587, 0.5498], ["Si", "1a", 0.3885, 0.4518, 0.5448], ["Si", "1a", 0.5637, 1.132, 0.3441], ["Si", "1a", 0.66, 0.7304, 0.3351], ["Si", "1a", 0.7842, 0.3558, 0.5467], ["Si", "1a", 0.8862, 0.9523, 0.5334], ["O", "1a", 0.1688, 0.6596, 0.139], ["O", "1a", 0.1863, 0.2227, 0.1225], ["O", "1a", 0.3134, 0.8455, 0.7685], ["O", "1a", 0.3607, 0.3574, 0.7606], ["O", "1a", 0.6469, 0.1699, 0.1257], ["O", "1a", 0.6762, 0.7088, 0.1154], ["O", "1a", 0.7935, 0.3254, 0.7691], ["O", "1a", 0.8452, 0.8632, 0.7496], ["N", "1a", -0.0079, 0.4109, 0.4105], ["N", "1a", 0.1082, 1.0255, 0.4835], ["N", "1a", 0.2238, 0.6466, 0.5089], ["N", "1a", 0.371, 0.2941, 0.3934], ["N", "1a", 0.4919, 0.91, 0.4003], ["N", "1a", 0.6081, 0.5276, 0.4828], ["N", "1a", 0.7266, 0.1476, 0.4898], ["N", "1a", 0.8725, 0.7932, 0.3818]], "relaxed_in": "r²SCAN", "before_relaxation": {"source": "a calculated one from the Materials Project", "space_group": "P1", "cell": {"a": 7.349, "b": 7.396, "c": 7.448, "alpha": 87.99, "beta": 76.7, "gamma": 83.39}, "sites": [["Ba", "1a", 0, 0, 0], ["Ba", "1a", 0.0042, 0.4925, 0.9677], ["Sr", "1a", 0.4983, 0.4923, 0.994], ["Sr", "1a", 0.5082, 0.991, 0.9588], ["Si", "1a", 0.0826, 0.4827, 0.4261], ["Si", "1a", 0.1738, 0.0771, 0.4287], ["Si", "1a", 0.2855, 0.7325, 0.6242], ["Si", "1a", 0.3794, 0.3251, 0.6234], ["Si", "1a", 0.5747, 0.9859, 0.4244], ["Si", "1a", 0.6698, 0.5798, 0.4238], ["Si", "1a", 0.7821, 0.2348, 0.6206], ["Si", "1a", 0.875, 0.8246, 0.6156], ["O", "1a", 0.1994, 0.4929, 0.2155], ["O", "1a", 0.2217, 0.0161, 0.2156], ["O", "1a", 0.2922, 0.7385, 0.8444], ["O", "1a", 0.326, 0.2668, 0.8434], ["O", "1a", 0.6725, 0.002, 0.2084], ["O", "1a", 0.6953, 0.5209, 0.2124], ["O", "1a", 0.775, 0.2442, 0.8431], ["O", "1a", 0.8029, 0.7687, 0.8343], ["N", "1a", 0.0019, 0.2665, 0.4818], ["N", "1a", 0.1028, 0.8932, 0.5806], ["N", "1a", 0.2249, 0.5153, 0.5823], ["N", "1a", 0.3739, 0.1412, 0.4885], ["N", "1a", 0.5015, 0.7686, 0.4835], ["N", "1a", 0.6043, 0.398, 0.5768], ["N", "1a", 0.7267, 0.018, 0.5711], ["N", "1a", 0.8796, 0.642, 0.4712]]}}, "notes_on_the_results": {"notes": ["DFT reaches this structure both by itself and after a learned potential has taken the relaxation's first steps. No distortion of lower symmetry was looked for, except any that an order of spins or orbitals brings, so the crystal may be unstable against one.", "The crystal's relaxation moved far from the starting structure.", "Through its 6 O and 1 N, each Ba shares a face with 1 Sr, edges with 2 Ba, 3 Sr and 1 Si, and corners with 1 Sr and 7 Si. Through its 7 O and 1 N, each Sr shares faces with 1 Ba and 1 Sr, edges with 3 Ba, 1 Sr and 2 Si, and corners with 1 Ba and 6 Si. Through its 1 O and 3 N, each Si shares edges with 0 to 1 Ba and 0 to 1 Sr, and corners with 0 to 3 Ba, 0 to 3 Sr and 6 Si (Si–N–Si 112 to 127°).", "The formation energy is relative to bcc Ba, fcc Sr (ferromagnetic in r²SCAN, unlike the real metal; the moments lower that metal by about 8 meV per Sr atom), diamond Si, O₂ molecules and N₂ molecules.", "No moments survive from a start with parallel spins.", "The band gap is direct, at Γ."]}, "run_times": {"relaxation_and_ground_state": ["The learned potential PET-MAD, first guess at the structure, which DFT may not use (28 atoms): 28 s on 4 vCPUs (AMD EPYC).", "r²SCAN single point, 3 runs (28 atoms): from 48 s (3×3×3 k-mesh, spin-polarised) to 1.8 min (36 k-points, spin-polarised) on 4 vCPUs (Intel Xeon), summing to 4.0 min.", "r²SCAN relaxation, 2 runs (28 atoms): 22 s (3×3×3 k-mesh, 2 steps) and 88 s (36 k-points, 5 steps) on 4 vCPUs (Intel Xeon).", "r²SCAN relaxation (28 atoms, 3×3×3 k-mesh, 10 steps): 5 s on one H100 GPU.", "r²SCAN single point with band energies, 2 runs (28 atoms, 36 k-points): 16 s (bands at 7 k-points) and 46 s (bands at 130 k-points) on 16 vCPUs (AMD EPYC).", "Together these used 42 vCPU-minutes and 5 s of an H100."]}}